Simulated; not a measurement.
{"formula": "La2ZnO4", "space_group": "Pnma", "property": "band gap", "method": {"name": "HSE06, without phonons or spin–orbit coupling, but for the values that name the coupling", "program": "dft"}, "notes": ["HSE06's band edges were sought on its k-mesh, at points where the ground state's bands lie at or near their edges, and where its own levels pointed to a narrower gap. So a place that symmetry doesn't fix is usually taken from those bands, and is only rough.", "Coordinates of k are in the reciprocal axes of the conventional cell."], "structure": {"cell": {"a": 11.388, "b": 3.835, "c": 11.046}, "sites": [["La", "4c", 0.0972, 0.25, 0.1935], ["La", "4c", 0.113, 0.25, 0.5932], ["Zn", "4c", 0.1897, 0.25, 0.8838], ["O", "4c", 0.0178, 0.25, 0.3933], ["O", "4c", 0.0341, 0.25, 0.8265], ["O", "4c", 0.2535, 0.25, 0.0368], ["O", "4c", 0.28, 0.25, 0.7403]], "relaxed_in": "r²SCAN", "starting_structure": "a calculated one from the Materials Project"}, "values": {"band_gap_eV": 4.36, "gap_type": "indirect", "valence_top_at": "near k = (0, 0.25, 0)", "conduction_bottom_at": "Γ", "least_direct_gap_eV": 4.39, "least_direct_gap_at": "Γ", "band_gap_with_spin_orbit_eV": 4.35}, "ground_state": {"method": "r²SCAN", "program": "dft", "energy_above_hull_meV_per_atom": 37, "band_gap_eV": 3.29, "magnetic_order": "none"}, "notes_on_the_results": {"notes": ["The gap with spin–orbit coupling is HSE06's, less the 0.01 eV that the coupling takes from the gap in r²SCAN on this structure."], "on_the_method": {"known_error": "In our tests on crystals other than halides to which it gave 4 to 6 eV, HSE06 missed 14 measured band gaps by 0.4 eV on average, nearly always too narrow, and 28 edges of absorption by as much, either way."}}, "run_times": {"this_property": ["HSE06 single point with band energies (28 atoms, 12 k-points, bands at 2 k-points): 3.6 min on 16 vCPUs (AMD EPYC).", "r²SCAN+SOC single point with band energies (28 atoms, 20 k-points, with a search for the band edges over many further k-points): 22 min on 16 vCPUs (AMD EPYC).", "Together these used 6.7 vCPU-hours.", "Of these, the runs added for a study of the band edges with spin–orbit coupling (methods run: r²SCAN+SOC) used 5.8 vCPU-hours.", "A calculation may also rest on runs that weren't added for it."]}}